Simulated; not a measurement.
{"formula": "Ba2EuI6", "space_group": "P-62m", "property": "refractive index and optical absorption", "method": {"name": "r²SCAN+rVV10 by independent particles, moved to HSE06's gap, without excitons, local fields, phonons or spin–orbit coupling", "program": "dft", "known_error": "We have no test on magnets, and in our tests on 54 other crystals with direct gaps over 1.2 eV, it missed the refractive index measured below the gap by 3% on average."}, "notes": ["The onsets share the error of HSE06's gap. In our tests on three rock-salt chalcogenides of divalent europium, HSE06's gap was 1 to 1.5 eV narrower than the measured one, and we have no test on its other compounds.", "The remaining notes are on the crystal's structure and ground state.", "r²SCAN can make the volume of a compound of divalent Eu 5% too small.", "r²SCAN puts europium's filled 4f states too high, so the real gap may be much wider than r²SCAN's.", "With spin–orbit coupling a gap in r²SCAN+rVV10 is usually too narrow, so it needn't be nearer the real one than the gap without.", "r²SCAN+rVV10 can choose the wrong magnetic order, or give one to a crystal that really has none."], "caution": "Some of these results are doubtful; see the notes after them.", "values": {"refractive_index_at_long_wavelengths": 1.98, "electronic_permittivity": 3.91, "refractive_index_at_589_nm": 2.02, "refractive_index_at_589_nm_by_polarisation": {"across c": 2.03, "along c": 2.01}, "birefringence_at_long_wavelengths": 0.021, "birefringence_at_589_nm": 0.022, "abbe_number": 30, "onset_of_direct_absorption_at_1_per_μm_eV": 4.08, "onset_above_band_gap_eV": 1.29, "onset_of_direct_absorption_at_10_per_μm_eV": 6.49, "direct_absorption_at_589_nm_per_μm": 0, "efficiency_of_an_ideal_solar_cell_0.5_μm_thick_by_direct_absorption_percent": 1.4}, "structure": {"cell": {"a": 9.116, "c": 4.914}, "sites": [["Ba", "2c", "1/3", "2/3", 0], ["Eu", "1b", 0, 0, 0.5], ["I", "3f", 0.2491, 0, 0], ["I", "3g", 0.5947, 0, 0.5]], "relaxed_in": "r²SCAN+rVV10", "starting_structure": "a calculated one from the Alexandria database"}, "ground_state": {"method": "r²SCAN+rVV10", "program": "dft", "energy_above_hull_meV_per_atom": 0, "magnetic_order": "ferromagnetic", "kind_of_order_is_decided_in_this_method": false}, "notes_on_the_results": {"notes": ["Every transition is moved up by 2.05 eV, which makes the least direct gap 2.84 eV, as in HSE06. The band gap in HSE06 is 2.79 eV, and without phonons nothing is absorbed between the two.", "The transition across r²SCAN+rVV10's least direct gap, at Γ, is weak: its Kane energy 2|p|²/m is 0.03 eV, as a mean over polarisations (0.02 across c and 0.06 along c). That is summed over the 3 transitions within about 0.03 eV of the lowest. No transition at that point up to 3.0 eV higher has a mean Kane energy of 1 eV.", "Direct absorption that is under 1 per μm, but can still matter in a thick piece, begins at the least direct gap of 2.84 eV.", "The polarisations' onsets lie close together: their spread, from where one reaches 1 per μm to where all do, is 0.05 eV.", "Up to 10 eV, the mean ε₂, smoothed by 0.1 eV, has peaks of 0.42 at 4.5 eV and 9.5 at 7.6 eV.", "Sunlight (AM1.5G) offers 3.1 mA/cm² above the band gap of 2.79 eV, of which a film 500 nm thick on a mirror, with no reflection at its front, absorbs 0.6. With only the radiative loss of a perfect absorber with that gap, a film's efficiency would be 1.4%. That is as uncertain as the absorption near the edge.", "The shift exceeds the gap that it corrects, so the strength of the absorption near the edge is uncertain. Where that absorption is strong, the index is uncertain too, even at long wavelengths. In a magnet one shift for all transitions is crude, and those within an ion's own shell, which colour many such crystals, are missing. If p, d or f levels of I form a band edge, spin–orbit coupling mixes them, which can brighten a weak or forbidden transition, though not one that parity forbids. r²SCAN+rVV10 misplaces the f levels of Eu, so the transitions from or to them are unreliable.", "Spin–orbit coupling, which is left out, narrows the band gap by an estimated 0.29 eV, and may move the onsets by as much. The Abbe number would be lower, with the edge so near to blue light.", "The remaining notes are on the crystal's structure and ground state.", "Learned potentials relaxed some other structures of this formula and put them higher, and DFT didn't calculate them, so one may still be lower.", "The magnetic order is undecided, since the lowest states are too close to rank with confidence."]}, "run_times": {"this_property": ["HSE06 single point with band energies (9 atoms, 45 k-points, bands at 4 k-points, spin-polarised): 1.7 min on 16 vCPUs (Intel Xeon).", "r²SCAN+rVV10 single point with independent-particle optics (9 atoms, 128 k-points, 155 bands, k·p interpolation between the k-points, spin-polarised): 91 s on 4 vCPUs (AMD EPYC).", "r²SCAN+rVV10 single point with independent-particle optics (9 atoms, 128 k-points, 1 k-point for the optics, 39 empty bands, spin-polarised): 83 s on 4 vCPUs (AMD EPYC).", "Together these used 39 vCPU-minutes."]}}